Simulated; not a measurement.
{"formula": "Ba2Sr5Au4", "space_group": "C2/m", "property": "electric field gradients and quadrupole couplings", "method": {"name": "r²SCAN", "program": "dft", "known_error": "These runs use's own PAW data, which differ from the ground state's."}, "notes": ["The gradients are for atoms at rest. Vzz is the tensor's principal value of largest size. A coupling is the size of eQVzz/h, for the isotope's tabulated quadrupole moment Q (Stone, IAEA, INDC(NDS)-0833, 2021). A site's number counts its element's sites in the structure's order.", "Spin–orbit coupling is left out, which can move the gradients at and beside Au. In our tests it moved some heavy elements' by next to nothing, and Bi's in Bi₂Se₃ by over half."], "caution": "Some of these results are doubtful; see the notes after them.", "values": {"sites": {"Ba": {"Vzz_1e21_V_per_m2": 2.14, "asymmetry": 0.15, "isotope": "137Ba", "quadrupole_coupling_size_MHz": 12.2, "highest_NQR_line_MHz": 6.13}, "Sr1": {"Vzz_1e21_V_per_m2": 6.85, "asymmetry": 0.26, "isotope": "87Sr", "quadrupole_coupling_size_MHz": 50.5, "highest_NQR_line_MHz": 8.37}, "Sr2": {"Vzz_1e21_V_per_m2": 3.32, "asymmetry": 0.22, "isotope": "87Sr", "quadrupole_coupling_size_MHz": 24.5, "highest_NQR_line_MHz": 4.07}, "Sr3": {"Vzz_1e21_V_per_m2": 3.15, "asymmetry": 0.41, "isotope": "87Sr", "quadrupole_coupling_size_MHz": 23.2, "highest_NQR_line_MHz": 3.81}, "Au1": {"Vzz_1e21_V_per_m2": -3.92, "asymmetry": 0.43, "Vzz_axis": "at 45° to its shortest bond (to Sr)", "isotope": "197Au", "quadrupole_coupling_size_MHz": 51.9, "highest_NQR_line_MHz": 26.8}, "Au2": {"Vzz_1e21_V_per_m2": 10.0, "asymmetry": 0.38, "Vzz_axis": "along b", "isotope": "197Au", "quadrupole_coupling_size_MHz": 133, "highest_NQR_line_MHz": 67.9}}}, "structure": {"cell": {"a": 19.779, "b": 4.487, "c": 11.01, "beta": 123.69}, "sites": [["Ba", "4i", 0.0448, 0, 0.3846], ["Sr", "2a", 0, 0, 0], ["Sr", "4i", 0.2521, 0, 0.3333], ["Sr", "4i", 0.344, 0, 0.048], ["Au", "4i", 0.1599, 0, 0.7514], ["Au", "4i", 0.3877, 0, 0.7495]], "relaxed_in": "r²SCAN", "starting_structure": "a calculated one from the Alexandria database"}, "ground_state": {"method": "r²SCAN", "program": "dft", "energy_above_hull_meV_per_atom": 29, "magnetic_order": "none"}, "notes_on_the_results": {"notes": ["By Löwdin's projections in the DFT code, Au1's d orbitals hold 9.70 electrons, and dxy + dx²−y² − (dxz + dyz)/2 − dz² is +0.01, with z along the axis of Vzz; Au2's d orbitals hold 9.70 electrons, and dxy + dx²−y² − (dxz + dyz)/2 − dz² is +0.01, with z along the axis of Vzz. These counts move charge from anions to cations, so they compare only between sites with like neighbours, and to about 0.03 electron. A positive imbalance makes Vzz more positive, but uneven p orbitals, which aren't counted, often outweigh it.", "The gradient at Au1 and Au2 is less sure than the known error says. Those of linear gold(I) were 11 to 38% too small, and those of square-planar gold(III) up to 1.9 mm/s off, most of all where the measured one is near zero.", "At Ba, Sr1, Sr2 and Sr3, a coarser mesh of k-points may change the gradient by up to a quarter, or by 0.04 × 10²¹ V/m² where it is small."]}, "run_times": {"this_property": ["r²SCAN single point with electric field gradients (11 atoms, 576 k-points): 76 s on 16 vCPUs (Intel Xeon).", "r²SCAN single point with electric field gradients on a coarser k-mesh as a check (11 atoms, 225 k-points): 92 s on 4 vCPUs (Intel Xeon).", "r²SCAN single point (11 atoms, 225 k-points): 23 s on 16 vCPUs (AMD EPYC).", "Together these used 33 vCPU-minutes."]}}